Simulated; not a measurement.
{"formula": "Ca3Pt8Sb", "space_group": "R3m", "property": "Mössbauer parameters", "of": {"nucleus": "121Sb"}, "method": {"name": "r²SCAN", "program": "dft", "known_error": "In our tests its isomer shifts missed 16 measured ones by 0.5 mm/s on average, and its quadrupole couplings missed 83 measured ones of various elements, three of them Sb's, by 10% in the median."}, "notes": ["The parameters are for atoms at rest. Velocities are for the γ ray of 37.13 keV. The coupling is eQVzz, for the ground level's tabulated quadrupole moment Q of −543 mb (Stone, IAEA, INDC(NDS)-0833, 2021).", "The isomer shift is against InSb, from the density at the nucleus by a straight line that is fitted to the measured shifts of 16 sites. In our tests that line put InSb itself at +0.47 mm/s, and not at zero. How well it ranks similar crystals hasn't been tested.", "Spin–orbit coupling is left out, which can move the gradients at and beside Pt and Sb. In our tests it moved some heavy elements' by next to nothing, and Bi's in Bi₂Se₃ by over half."], "values": {"sites": {"Sb": {"isomer_shift_mm_per_s": -2.42, "quadrupole_coupling_mm_per_s": -0.52, "Vzz_1e21_V_per_m2": 1.19, "asymmetry": 0, "Vzz_axis": "along c"}}}, "structure": {"cell": {"a": 5.424, "c": 26.606}, "sites": [["Ca", "3a", 0, 0, 0], ["Ca", "3a", 0, 0, 0.1304], ["Ca", "3a", 0, 0, 0.5151], ["Pt", "3a", 0, 0, 0.3148], ["Pt", "3a", 0, 0, 0.8174], ["Pt", "9b", 0.164, 0.836, 0.4025], ["Pt", "9b", 0.1667, 0.8333, 0.8988], ["Sb", "3a", 0, 0, 0.6516]], "relaxed_in": "r²SCAN", "starting_structure": "a calculated one from the Alexandria database"}, "ground_state": {"method": "r²SCAN", "program": "dft", "energy_above_hull_meV_per_atom": 57, "magnetic_order": "none"}, "notes_on_the_results": {"notes": ["By Löwdin's projections, Sb's valence shell holds 1.74 s and 3.26 p electrons, of which the p orbital along the axis of Vzz holds 1.05 electrons, and the two across it 1.10 each on average. These counts move charge from anions to cations, so they compare only between sites with like neighbours, and to about 0.03 electron. In our tests an imbalance of under 0.2 electron followed the gradient poorly. In a few test crystals an s electron was worth about −19 mm/s of shift, and a p electron +1."]}, "run_times": {"this_property": ["r²SCAN single point with electric field gradients (12 atoms, 864 k-points): 26 s on 16 vCPUs (AMD EPYC).", "r²SCAN single point with electric field gradients (12 atoms, 500 k-points): 42 s on 4 vCPUs (AMD EPYC).", "r²SCAN single point (12 atoms, 500 k-points): 61 s on 4 vCPUs (AMD EPYC).", "Together these used 14 vCPU-minutes."]}}